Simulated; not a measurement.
{"formula": "RbRuF6", "space_group": "R-3m", "property": "refractive index and optical absorption", "method": {"name": "r²SCAN by independent particles, moved to HSE06's gap, without excitons, local fields, phonons or spin–orbit coupling", "program": "dft", "known_error": "We have no test on magnets, and in our tests on 54 other crystals with direct gaps over 1.2 eV, it missed the refractive index measured below the gap by 3% on average."}, "notes": ["In a magnet one shift for all transitions is crude, and those within an ion's own shell, which colour many such crystals, are missing.", "The onsets share the error of HSE06's gap. In our one test on a magnet of a 4d or 5d metal HSE06's gap was about 2 eV wider than the measured one, and in 44 magnetic insulators of 3d metals it missed by 0.7 eV on average.", "The remaining notes are on the crystal's structure and ground state.", "r²SCAN can choose the wrong magnetic order, or give one to a crystal that really has none."], "caution": "The crystal's structure or ground state is in some doubt; see the notes after the results.", "values": {"refractive_index_at_long_wavelengths": 1.62, "electronic_permittivity": 2.64, "refractive_index_at_589_nm": 1.65, "refractive_index_at_589_nm_by_polarisation": {"across c": 1.65, "along c": 1.66}, "birefringence_at_long_wavelengths": 0.016, "birefringence_at_589_nm": 0.016, "abbe_number": 29, "onset_of_direct_absorption_at_1_per_μm_eV": 3.93, "onset_above_band_gap_eV": 0.0, "onset_of_direct_absorption_at_10_per_μm_eV": 3.95, "direct_absorption_at_589_nm_per_μm": 0, "efficiency_of_an_ideal_solar_cell_0.5_μm_thick_by_direct_absorption_percent": 0.1}, "structure": {"cell": {"a": 7.708, "c": 7.566}, "sites": [["Rb", "3a", 0, 0, 0], ["Ru", "3b", 0, 0, 0.5], ["F", "18h", 0.113, 0.887, 0.6456]], "relaxed_in": "r²SCAN", "starting_structure": "a calculated one from the Materials Project"}, "ground_state": {"method": "r²SCAN", "program": "dft", "energy_above_hull_meV_per_atom": 0, "magnetic_order": "antiferromagnetic"}, "notes_on_the_results": {"notes": ["Every transition is moved up by 1.64 eV, which makes the least direct gap 3.93 eV, as in HSE06. That is also its band gap.", "The transition across r²SCAN's least direct gap is forbidden or nearly so: its Kane energy 2|p|²/m is under 0.01 eV. The first transition at that point whose mean Kane energy is 1 eV or more lies 2.07 eV higher. But absorption is strong just above that gap, so the transition across the least direct gap doesn't describe the edge.", "Up to 11 eV, the mean ε₂, smoothed, has 5 peaks, of which the lowest in energy and the most prominent are 8.8 at 6.0 eV, 3.5 at 8.6 eV, 5.4 at 9.5 eV and 4.8 at 10.2 eV.", "The remaining notes are on the crystal's structure and ground state.", "Without a U, the gap in r²SCAN of a compound with moments on an open d shell can be several times too narrow.", "The ground state leaves out spin–orbit coupling, which is strong on Ru, and can change or remove the moments, and with them the order and any gap."]}, "run_times": {"this_property": ["HSE06 single point with band energies (16 atoms, 3×3×3 k-mesh, bands at 3 k-points, spin-polarised): 25 s on 16 vCPUs (AMD EPYC).", "r²SCAN single point with independent-particle optics, 2 runs (16 atoms, 175 k-points, spin-polarised): 13 s (1 k-point for the optics, 35 empty bands) and 4.8 min (64 empty bands) on 16 vCPUs (AMD EPYC).", "Together these used 86 vCPU-minutes."]}}